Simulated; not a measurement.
{"formula": "CoNi3", "space_group": "Pm-3m", "property": "relaxed structure and formation energy", "method": {"name": "r²SCAN", "program": "dft", "known_error": "On magnetic metals in our tests, it missed measured formation enthalpies by 0.08 eV per atom and volumes by 2% on average. Its competing phases and elements may have used any of our builds. Put on one zero, their energies agreed within 0.13 meV per atom in nine of ten, but about one magnetic run in fifty ended in another state."}, "notes": ["A learned potential took the relaxation's first steps, and DFT finished it. No distortion of lower symmetry was looked for, except any that an order of spins or orbitals brings, so the crystal may be unstable against one.", "The hull is built from a list of measured and predicted phases of these elements, in the same method. Most of those were relaxed by a learned potential and then loosely by DFT, which in a few left the potential's cell as it was.", "In our tests the cohesive energies of 22 transition metals missed by 0.4 eV per atom on average, and a compound carries its elements' errors in proportion.", "The states at the Fermi level are averaged over about 0.1 eV.", "The formation energy is relative to ferromagnetic fcc Co (lower in r²SCAN than its usual form) and ferromagnetic fcc Ni.", "The relaxed crystal is itself among the listed phases, one from the Materials Project.", "r²SCAN puts the magnetic metals Cr, Fe and Co too low in energy beside many of their compounds, so one that has been made can seem unstable, most of all where that element is among its competing phases. In our tests, the formation energies of CoSb, Co₂P, Zr₂Co, HfCo₂, FeGe, FeSi and Cr₃Si lay about 0.1 to 0.2 eV per atom above measured ones, but those of Pt's alloys with Cr or Fe (CrPt₃, FePt, FePt₃ and Fe₃Pt) lay about as far below.", "r²SCAN can give a metal moments that are too large, or that the real one lacks, and can choose the wrong order."], "structure": {"cell": {"a": 3.492}, "sites": [["Co", "1a", 0, 0, 0], ["Ni", "3c", 0, 0.5, 0.5]], "relaxed_in": "r²SCAN", "before_relaxation": {"source": "a calculated one from the Materials Project", "space_group": "Pm-3m", "cell": {"a": 3.487}, "sites": [["Co", "1a", 0, 0, 0], ["Ni", "3c", 0, 0.5, 0.5]]}}, "values": {"formation_energy_eV_per_atom": 0.016, "energy_above_hull_meV_per_atom": 29, "cohesive_energy_eV_per_atom": 4.66, "band_gap_eV": 0.0, "states_at_fermi_level_per_eV_per_atom": 1.27, "unenhanced_sommerfeld_coefficient_mJ_per_K2_per_mol_of_atoms": 2.99, "density_g_per_cm3": 9.16, "volume_Å3_per_atom": 10.65, "magnetic_order": "ferromagnetic", "kind_of_order_is_decided_in_this_method": true, "net_moment_μB_per_formula_unit": 4.18, "dimensions_of_bonding": 3, "is_polar": false, "nearest_neighbours_Å": {"Co–Ni": 2.47}, "neighbours": {"Co": "12 Ni at 2.47 Å [cuboctahedron]", "Ni": "4 Co at 2.47 Å and 8 Ni at 2.47 Å [cuboctahedron]"}, "shortest_distances_of_other_pairs_Å": {"Co–Co": 3.49}, "lowest_mixture_of_other_formulas": [{"formula": "CoNi8", "space_group": "I4/mmm", "share_of_atoms": 0.643, "formation_energy_eV_per_atom": -0.007, "structure_is_from": "Alexandria"}, {"formula": "CoNi", "space_group": "Pmma", "share_of_atoms": 0.357, "formation_energy_eV_per_atom": -0.024, "structure_is_from": "our own calculations"}], "energy_above_that_mixture_meV_per_atom": 29}, "measured": ["Measured on Co0.25Ni0.75 (alloy, fcc, Fm-3m): saturation moment per atom 0.876 μB (298 K).", "Measured on Co0.25Ni0.75 (alloy, Fm-3m): saturation moment per atom 0.89 μB."], "notes_on_the_results": {"notes": ["Another structure of this formula, one built by analogy with a form of CoPt₃, in space group R-3m, lies 13 meV per atom below the crystal. That structure has a formation energy of 0.003 eV per atom and 10.5 Å³ per atom, and is listed with 4 atoms in its primitive cell. On its own mesh of k-points, that structure's gap is zero in r²SCAN."]}, "run_times": {"relaxation_and_ground_state": ["r²SCAN single point, 11 runs: from 3 s (4 atoms, 256 k-points, spin-polarised) to 58 s (16 atoms, 500 k-points, spin-polarised) on 4 vCPUs, summing to 3.9 min.", "r²SCAN relaxation, 7 runs (spin-polarised): from 9 s (4 atoms, 864 k-points, 5 steps) to 75 s (16 atoms, 256 k-points, 6 steps) on 4 vCPUs, summing to 3.6 min.", "r²SCAN single point, 4 runs (spin-polarised, light settings): from 17 s to 68 s (both of those: 8 atoms, 512 k-points) on 4 vCPUs, summing to 2.9 min.", "r²SCAN single point with band energies (4 atoms, 5,324 k-points, bands at 176 k-points, spin-polarised): 16 s on 4 vCPUs (AMD EPYC 9R45).", "Together these used 43 vCPU-minutes."]}}